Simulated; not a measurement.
{"formula": "Ca2PtGe3", "space_group": "P6/mmm", "property": "core-level shift in X-ray photoemission", "of": {"line": "Ge 3d", "reference": "germanium, in space group 227"}, "method": {"name": "r²SCAN without spin–orbit coupling, with a core electron lifted to the Fermi level on one atom in a supercell of 108 atoms, and the valence electrons relaxed (ΔSCF). Our own script subtracts the reference crystal's result", "program": "VASP 6.6.1, with our DFT code and pydefect 0.10.1 for a charged supercell's images", "known_error": "In our tests on 43 lines of metals it missed the measured shifts by 0.3 eV on average, and Pd's and Pt's in intermetallics were about 0.6 too high."}, "notes": ["The reference is counted from its valence band's top, so the shift is higher than it would be from its Fermi level, by up to its gap. The reference's hole is corrected for its periodic images, and that is subtracted with it.", "A positive shift is a higher binding energy than the reference's. The initial-state part is from the level's depth in the ground state, and the screening part is positive where the hole is screened less well than in the reference. Satellites, vibrations and surfaces are left out.", "The level's depth is from the crystal's own cell, and the screening part from two runs of the supercell with the same settings, with the hole and without. There the hole's atom is a species of its own, and the others may have softer PAW files.", "The reference was calculated at its measured structure."], "values": {"binding_energy_from_the_fermi_level_eV": 28.7, "binding_energy_shift_eV": -0.66, "initial_state_part_eV": -0.37, "screening_part_eV": -0.29, "counted_from": "the Fermi level", "reference_counted_from": "the valence band's top"}, "structure": {"cell": {"a": 8.456, "c": 4.23}, "sites": [["Ca", "1a", 0, 0, 0], ["Ca", "3f", 0.5, 0, 0], ["Pt", "2d", "1/3", "2/3", 0.5], ["Ge", "6m", 0.1672, 0.3344, 0.5]], "relaxed_in": "r²SCAN", "starting_structure": "a calculated one from the Open Quantum Materials Database"}, "ground_state": {"method": "r²SCAN", "program": "our DFT code", "energy_above_hull_meV_per_atom": 0, "magnetic_order": "none"}, "run_times": {"this_property": ["Our DFT code, r²SCAN DFPT permittivity and Born charges with their ground state (2 atoms, 9×9×9 k-mesh, further k-points of its own for the field's response): 6 s on 4 vCPUs (AMD EPYC).", "pydefect, image-charge correction: 3 s on 4 vCPUs (AMD EPYC).", "Its runs, timed or not, include those on its reference."]}}